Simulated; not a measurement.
{"formula": "C9H15GdO12", "space_group": "Cc", "property": "magnetic ground state among collinear orders", "method": {"name": "r²SCAN+rVV10", "program": "dft", "known_error": "On compounds whose moments are Gd's in our tests, it told rightly whether a magnet has a net moment or is an antiferromagnet in 74 of 88, and gave a net moment to 14 of the 68 antiferromagnets. Its competing phases and elements may have used any of our builds. Put on one zero, their energies agreed within 0.13 meV per atom in nine of ten, but about one magnetic run in fifty ended in another state."}, "notes": ["The moments are spins alone, and a site's is that within a sphere whose radius is about 0.4 of its atom's shortest bond.", "The gap in r²SCAN+rVV10 is typically 20 to 30% too narrow, by our tests."], "caution": "Some of these results are doubtful; see the notes after them.", "structure": {"cell": {"a": 11.049, "b": 17.7, "c": 7.022, "beta": 117.61}, "sites": [["Gd", "4a", 0.0006, 0.1679, -0.0012], ["H", "4a", 0.03, 0.0618, 0.3619], ["H", "4a", 0.1278, 0.2261, 0.723], ["H", "4a", 0.1552, 0.138, 0.7609], ["H", "4a", 0.1966, 0.1352, 0.47], ["H", "4a", 0.2385, 0.4914, 0.2981], ["H", "4a", 0.2423, 0.2168, 0.4515], ["H", "4a", 0.2824, 0.2481, 0.0891], ["H", "4a", 0.3543, 0.3985, 0.0473], ["H", "4a", 0.3435, 0.2913, 0.7369], ["H", "4a", 0.3795, 0.1103, 0.856], ["H", "4a", 0.3751, 0.4137, 0.7296], ["H", "4a", 0.3865, 0.1315, 0.356], ["H", "4a", 0.4295, 0.2208, 0.1396], ["H", "4a", 0.4355, 0.4695, 0.1838], ["H", "4a", 0.4628, 0.2323, 0.8178], ["C", "4a", 0.0667, 0.4407, 0.5834], ["C", "4a", 0.0699, 0.4227, 0.0885], ["C", "4a", 0.1346, 0.4917, 0.1693], ["C", "4a", 0.1347, 0.3661, 0.6564], ["C", "4a", 0.1471, 0.3504, 0.1778], ["C", "4a", 0.2224, 0.0091, 0.1615], ["C", "4a", 0.3663, 0.0104, 0.3394], ["C", "4a", 0.4325, 0.0577, 0.9208], ["C", "4a", 0.4361, 0.0781, 0.4219], ["O", "4a", 0.0647, 0.3071, 0.5792], ["O", "4a", 0.1003, 0.2911, 0.0678], ["O", "4a", 0.1528, 0.1853, 0.8306], ["O", "4a", 0.1638, 0.0706, 0.0864], ["O", "4a", 0.1673, 0.0551, 0.5944], ["O", "4a", 0.1696, 0.1802, 0.3795], ["O", "4a", 0.2548, 0.3532, 0.354], ["O", "4a", 0.2605, 0.364, 0.7905], ["O", "4a", 0.3786, 0.253, 0.19], ["O", "4a", 0.3968, 0.2587, 0.6889], ["O", "4a", 0.4211, 0.4153, 0.1903], ["O", "4a", 0.4543, 0.4306, 0.7126]], "relaxed_in": "r²SCAN+rVV10", "starting_structure": "a measured one from the Crystallography Open Database"}, "values": {"magnetic_order": "ferromagnetic", "kind_of_order_is_decided_in_this_method": false, "net_moment_μB_per_formula_unit": 7.0, "magnetisation_T": 0.27, "site_moments_μB": {"Gd": 6.89}}, "ground_state": {"method": "r²SCAN+rVV10", "program": "dft", "energy_above_hull_meV_per_atom": 69}, "notes_on_the_results": {"notes": ["The lowest orders that were compared lie within 1 meV per magnetic atom of each other, so in this method the crystal would order only below about 10 K, if at all, unless other pairs of spins couple more strongly.", "The magnetic order is undecided, since the lowest states are too close to rank with confidence. One of them has opposed spins and no net moment, and the values are for another.", "This is the lowest state found from nine collinear starts. With the full k-points, and relaxed only where that promised a gain, the best other state, in which the share of Gd–Gd pairs that are opposed is all at 5.77 Å and all at 6.90 Å, lies within 0.1 meV per Gd of it."]}}